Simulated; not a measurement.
{"formula": "SnP2O7", "space_group": "P2_1/c", "property": "electric field gradients and quadrupole couplings", "method": {"name": "r²SCAN", "program": "dft", "known_error": "In our tests on 74 crystals, 83 quadrupole couplings of various elements lay typically 10% from the measured ones, and within 25% four times in five, though small ones can be far off."}, "notes": ["The gradients are for atoms at rest. Vzz is the tensor's principal value of largest size. A coupling is the size of eQVzz/h, for the isotope's tabulated quadrupole moment Q (Stone, IAEA, INDC(NDS)-0833, 2021). A site's number counts its element's sites in the structure's order.", "Spin–orbit coupling is left out, which can move the gradients at and beside Sn. In our tests it moved some heavy elements' by next to nothing, and Bi's in Bi₂Se₃ by over half.", "The remaining notes are on the crystal's structure and ground state.", "The gap in r²SCAN is typically 20 to 30% too narrow, by our tests."], "structure": {"cell": {"a": 8.698, "b": 5.074, "c": 13.637, "beta": 114.6}, "sites": [["Sn", "4e", 0.2359, 0.2458, 0.4773], ["P", "4e", 0.1803, 0.742, 0.1196], ["P", "4e", 0.34, 0.7465, 0.3628], ["O", "4e", 0.011, 0.6676, 0.6149], ["O", "4e", 0.1747, 0.0452, 0.586], ["O", "4e", 0.2157, 0.57, 0.8808], ["O", "4e", 0.2538, 0.5848, 0.5598], ["O", "4e", 0.3082, 0.0418, 0.8776], ["O", "4e", 0.3135, 0.7288, 0.7409], ["O", "4e", 0.4797, 0.1645, 0.5752]], "relaxed_in": "r²SCAN", "starting_structure": "a calculated one from the Materials Project"}, "values": {"sites": {"Sn": {"Vzz_1e21_V_per_m2": -0.57, "asymmetry": 0.41}, "P1": {"Vzz_1e21_V_per_m2": 3.97, "asymmetry": 0.09}, "P2": {"Vzz_1e21_V_per_m2": 4.2, "asymmetry": 0.12}, "O1": {"Vzz_1e21_V_per_m2": 11.2, "asymmetry": 0.32, "Vzz_axis": "at 17° to its shortest bond (to P)", "isotope": "17O", "quadrupole_coupling_size_MHz": 6.92, "highest_NQR_line_MHz": 2.04}, "O2": {"Vzz_1e21_V_per_m2": 11.4, "asymmetry": 0.37, "Vzz_axis": "at 17° to its shortest bond (to P)", "isotope": "17O", "quadrupole_coupling_size_MHz": 7.03, "highest_NQR_line_MHz": 2.06}, "O3": {"Vzz_1e21_V_per_m2": 11.7, "asymmetry": 0.35, "Vzz_axis": "at 18° to its shortest bond (to P)", "isotope": "17O", "quadrupole_coupling_size_MHz": 7.23, "highest_NQR_line_MHz": 2.12}, "O4": {"Vzz_1e21_V_per_m2": 11.8, "asymmetry": 0.26, "Vzz_axis": "towards a neighbouring P", "isotope": "17O", "quadrupole_coupling_size_MHz": 7.32, "highest_NQR_line_MHz": 2.17}, "O5": {"Vzz_1e21_V_per_m2": 11.2, "asymmetry": 0.28, "Vzz_axis": "at 15° to its shortest bond (to P)", "isotope": "17O", "quadrupole_coupling_size_MHz": 6.94, "highest_NQR_line_MHz": 2.05}, "O6": {"Vzz_1e21_V_per_m2": 14.6, "asymmetry": 0.23, "Vzz_axis": "at 18° to its shortest bond (to P)", "isotope": "17O", "quadrupole_coupling_size_MHz": 9.04, "highest_NQR_line_MHz": 2.68}, "O7": {"Vzz_1e21_V_per_m2": 12.3, "asymmetry": 0.2, "Vzz_axis": "towards a neighbouring P", "isotope": "17O", "quadrupole_coupling_size_MHz": 7.61, "highest_NQR_line_MHz": 2.27}}}, "ground_state": {"method": "r²SCAN", "program": "dft", "energy_above_hull_meV_per_atom": 0, "magnetic_order": "none"}, "notes_on_the_results": {"notes": ["By Löwdin's projections, O4's p orbital along the axis of Vzz holds 1.52 electrons, and the two across it 1.81 each on average; O6's p orbital along the axis of Vzz holds 1.47 electrons, and the two across it 1.82 each on average; O7's p orbital along the axis of Vzz holds 1.52 electrons, and the two across it 1.81 each on average. These counts move charge from anions to cations, so they compare only between sites with like neighbours, and to about 0.03 electron. In our tests such counts followed large changes of a gradient, but not always those of about 10%."]}, "run_times": {"this_property": ["r²SCAN single point with electric field gradients (40 atoms, 80 k-points): 15 s on 16 vCPUs (AMD EPYC).", "r²SCAN single point (40 atoms, 80 k-points): 26 s on 16 vCPUs (AMD EPYC).", "Together these used 11 vCPU-minutes."]}}